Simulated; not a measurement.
{"formula": "Ni6Ge2B", "space_group": "P-62m", "property": "optical response and colour of a metal", "method": {"name": "r²SCAN", "program": "dft", "known_error": "In our tests on 21 metals, its reflectance near 633 nm missed the measured one by 4 percentage points in the median, but by 19 to 28 in copper, TiN and AuAl₂, and in an earlier test by 38 in VN."}, "notes": ["The spectrum is that of independent particles, without local fields or spin–orbit coupling. The free electrons' damping isn't calculated, but taken as 0.1 eV. The transitions between bands are smeared by 0.1 eV, and their lifetimes, which would smooth peaks and dips, are left out.", "A reflectance is a flat surface's at normal incidence, and the colour is that of its mirror reflection in daylight. They and ε are means over polarisations. The film is free-standing and has that mean ε, and the sunlight is AM1.5G. The sphere is far smaller than the wavelength, and a value for a range is a mean over photon energy.", "The lowest plasmon is taken as the first energy at which ε₁ rises through zero with an ε₂ under 2, or under 5 if that zero is sharp. The strongest peak of energy loss can lie far higher. Over 8 eV ε₁ often grazes zero, so the plasmon can be many eV wide, and another zero could have counted. Its energy hasn't been tested against measurement."], "values": {"unscreened_plasma_energy_of_free_electrons_eV": 4.16, "least_unscreened_plasma_energy_over_polarisations_eV": 3.71, "polarisation_of_plasmon_and_onset": "along c", "lowest_plasmon_eV": 15.87, "interband_onset_eV": null, "reflectance_percent": {"450 nm": 48, "550 nm": 53, "633 nm": 55, "650 nm": 54}, "permittivity_at_633_nm": {"ε1": 1.9, "ε2": 24}, "interband_ε2": {"0.5 eV": 42, "0.75 eV": 23, "1 eV": 25, "1.25 eV": 23, "1.5 eV": 23, "2 eV": 23, "3 eV": 13, "5 eV": 9.6}, "colour_CIELAB": {"L*": 78, "a*": 0, "b*": 4, "C*": 5}, "sunlight_absorbed_by_an_opaque_piece_percent": 45, "daylight_through_a_10_nm_film_percent": 23, "width_of_hyperbolic_range_eV": 0.0, "absorption_of_a_small_sphere_in_water_um2_per_um3": {"400 to 700 nm": 15, "700 to 1350 nm": 5.5}, "mean_interband_ε2_from_800_to_2500_nm": 25}, "structure": {"cell": {"a": 6.13, "c": 2.942}, "sites": [["Ni", "3f", 0.2374, 0, 0], ["Ni", "3g", 0.6188, 0, 0.5], ["Ge", "2c", "1/3", "2/3", 0], ["B", "1b", 0, 0, 0.5]], "relaxed_in": "r²SCAN", "starting_structure": "a calculated one from the Materials Project"}, "ground_state": {"method": "r²SCAN", "program": "dft", "energy_above_hull_meV_per_atom": 0, "magnetic_order": "none"}, "notes_on_the_results": {"notes": ["The free electrons' plasma energy is 4.16 eV (3.7 across c and 4.9 along c). The plasmon is given for light polarised along c, where the crystal conducts best. That polarisation's ε₁ first rises through zero at 1.21 eV, but with an ε₂ of 19 that is too damped to count as a plasmon. The lowest zero that is sharp, or has little loss, is the plasmon at 15.87 eV.", "For light polarised along c, the ε₂ of the transitions between bands is already over 1 at 0.3 eV, the lowest energy that is looked at, so no onset is given. A clear window, in which it stays under 1 just above the plasmon, is looked for only where the plasmon lies under 5 eV.", "The absorption of a small sphere of it in water has no strong, clear peak between 0.5 and 5 eV, but rises to 40 μm² per μm³ by 5 eV. The sphere's plasmon needs ε₁ near −3.5 and a small ε₂.", "From 2.18 eV to 3.29 eV, ε₁ is negative for one polarisation and positive for another, and that is the widest of several such stretches. But to count as hyperbolic it has to be larger in size than ε₂ in both, and no such range is 0.05 eV wide. Within that stretch it comes nearest at 2.76 eV, where ε is −1.5 + 15i across c and 2.0 + 13i along c."]}, "run_times": {"this_property": ["r²SCAN single point with independent-particle optics (9 atoms, 735 k-points, 63 empty bands, k·p interpolation between the k-points): 22 min on 4 vCPUs (AMD EPYC)."]}}